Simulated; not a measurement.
{"formula": "KH7C3O3", "space_group": "C2/m", "property": "band gap under pressure", "method": {"name": "r²SCAN+rVV10, from cells of slightly less and more volume with the shape and atoms relaxed, at 0 K", "program": "dft", "known_error": "In our tests of r²SCAN on nine mostly stiff crystals without moments, the gap's dE/d ln V was on average 1.0 eV from the measured one and its dE/dP 7 meV per GPa, though a soft crystal's error per GPa can be many times that."}, "notes": ["Its molecules, chains or layers are only weakly bound to one another, so the modulus, and any slope per GPa, is rough.", "The remaining notes are on the crystal's structure and ground state.", "The gap in r²SCAN+rVV10 is typically 20 to 30% too narrow, by our tests."], "values": {"gap_slope_with_pressure_meV_per_GPa": 115, "gap_slope_with_log_volume_eV": -2.61, "least_direct_gap_slope_with_log_volume_eV": -3.31, "hydrostatic_bulk_modulus_GPa": 22.6}, "structure": {"cell": {"a": 7.339, "b": 7.347, "c": 8.872, "beta": 92.93}, "sites": [["K", "4i", 0.213, 0, 0.4367], ["H", "4i", 0.3718, 0, 0.9247], ["H", "8j", 0.0129, 0.3215, 0.6821], ["H", "8j", 0.0893, 0.1648, 0.9035], ["H", "8j", 0.2249, 0.2107, 0.1624], ["C", "4i", 0.2988, 0, 0.8116], ["C", "8j", 0.1834, 0.1732, 0.8108], ["O", "4i", 0.4205, 0, 0.6956], ["O", "8j", 0.0863, 0.2022, 0.6709]], "relaxed_in": "r²SCAN+rVV10", "starting_structure": "a measured one from the Crystallography Open Database"}, "ground_state": {"method": "r²SCAN+rVV10", "program": "dft", "energy_above_hull_meV_per_atom": 167, "band_gap_eV": 4.39, "magnetic_order": "none"}, "notes_on_the_results": {"notes": ["With 2% less and more volume (steps of 0.02 in ln V), and the shape and atoms relaxed, the pressure changes by +0.50 and −0.41 GPa, which is a bulk modulus of 22.6 GPa. Each 1% of volume changes a by 0.22%, b by 0.11% and c by 0.67%, and the angles too.", "The r²SCAN+rVV10 gap changes by +51 meV when squeezed and by −53 meV when stretched, so dE/d ln V is −2.61 eV and dE/dP is 115.3 meV per GPa.", "The least direct gap changes by +66 meV when squeezed and by −67 meV when stretched, so its dE/d ln V is −3.31 eV and its dE/dP is 146.3 meV per GPa."]}, "run_times": {"this_property": ["r²SCAN+rVV10 relaxation in a fixed cell, 9 runs (28 atoms, 150 k-points): from 8 s (1 step) to 22 s (8 steps) on 16 vCPUs (AMD EPYC), summing to 2.4 min.", "r²SCAN+rVV10 single point with band energies, 3 runs (28 atoms, bands at 52 k-points): from 7 s to 8 s (both of those: 36 k-points) on 16 vCPUs (AMD EPYC), summing to 23 s.", "Together these used 44 vCPU-minutes."]}}